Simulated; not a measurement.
{"formula": "AgPb5Br12", "space_group": "C2/m", "property": "effective masses", "method": {"name": "r²SCAN+rVV10 without spin–orbit coupling or phonons, as the bare bands' conductivity masses, averaged over each edge's carriers at 300 K", "program": "The DFT code and BoltzTraP2 26.3.1"}, "notes": ["The layers lie in the ab plane.", "A carrier's mass is the harmonic mean over directions.", "The distance to the next band is the least at one k-point, among the states within 0.1 eV of the edge.", "Spin–orbit coupling on its heavy atoms can change the masses markedly.", "The moments are held in their order, which a real crystal may have lost at 300 K. Another order, even of nearly the same energy, can halve or double a heavy mass.", "Values are capped at 50 mₑ. A heavier mass is only rough, and the interpolation's noise can make it far too light.", "The calculated cell is nearly 6 copies of a smaller one. That folds the bands, so the next band can be the same one, brought from another wavevector.", "The remaining notes are on the crystal's structure and ground state.", "Without a U, the gap in r²SCAN+rVV10 of a compound with moments on an open d shell can be several times too narrow.", "r²SCAN+rVV10 can choose the wrong magnetic order, or give one to a crystal that really has none."], "caution": "Some of these results are doubtful; see the notes after them.", "values": {"electron_mass_mₑ": 27, "electron_masses_by_direction_mₑ": {"along b": 14, "along a": 26, "normal to the ab plane": "over 50"}, "electron_mass_within_layers_mₑ": 18, "electron_density_of_states_mass_mₑ": 8.3, "effective_density_of_conduction_states_at_300_K_per_cm3": 6e+20, "distance_to_the_next_conduction_band_of_its_spin_eV": 2.34, "hole_mass_mₑ": 11, "hole_masses_by_direction_mₑ": {"at 4° from a": 6.6, "along b": 12, "at 4° from the normal to the ab plane": 24}, "hole_mass_within_layers_mₑ": 8.6, "hole_density_of_states_mass_mₑ": 7.2, "effective_density_of_valence_states_at_300_K_per_cm3": 4.9e+20, "distance_to_the_next_valence_band_of_its_spin_eV": 0.0}, "structure": {"cell": {"a": 7.582, "b": 12.984, "c": 12.769, "beta": 103.51}, "sites": [["Ag", "2a", 0, 0, 0], ["Pb", "2d", 0, 0.5, 0.5], ["Pb", "4g", 0, 0.3398, 0], ["Pb", "4h", 0, 0.1667, 0.5], ["Br", "4i", 0.1158, 0, 0.3654], ["Br", "4i", 0.2902, 0, 0.8637], ["Br", "8j", 0.1957, 0.1437, 0.121], ["Br", "8j", 0.1136, 0.3324, 0.3618]], "relaxed_in": "r²SCAN+rVV10", "starting_structure": "a calculated one from the Alexandria database"}, "ground_state": {"method": "r²SCAN+rVV10", "program": "dft", "energy_above_hull_meV_per_atom": 51, "magnetic_order": "antiferromagnetic", "kind_of_order_is_decided_in_this_method": false}, "notes_on_the_results": {"notes": ["Electrons: 13.8 mₑ along b, 26.2 along a and 8100 normal to the ab plane, with a harmonic mean of 27.1. Within the layers the mass runs from 13.8 mₑ along b to 26.2 along a, with a harmonic mean of 18.1. Their density-of-states mass, with all bands and valleys, is 8.27 mₑ. At the edge's own wavevector, the next band of its spin lies 3.25 eV higher. Among the states within 0.1 eV of the edge, that vertical distance falls to about 2.34 eV.", "The gap of these bands, 0.49 eV, is well under HSE06's, 1.02, so their edges may be other states than the real ones, or have other shapes.", "The remaining notes are on the crystal's structure and ground state.", "The crystal's relaxation moved far from the starting structure.", "The magnetic order is undecided, since the lowest states are too close to rank with confidence. The spins lie 7.5 Å or more apart and hardly couple, so they would be paramagnetic at all but the lowest temperatures.", "The ground state's band edges weren't searched for again with spin–orbit coupling, so its gap with that may be too wide."], "on_the_method": {"known_error": "We have no test on magnets or on bands as narrow as its electrons' and holes', whose masses depend strongly on the functional, and whose real carriers often hop as small polarons."}}, "run_times": {"this_property": ["r²SCAN+rVV10 single point with band energies, 9 runs (36 atoms, 42 k-points, spin-polarised): from 39 s (bands at 1 k-point) to 11 min (bands at 160 k-points) on 16 vCPUs (Intel Xeon), summing to 40 min.", "BoltzTraP2, band interpolation and Boltzmann transport (36 atoms, 28 bands, 242 irreducible k-points): 8 s on 4 vCPUs (Intel Xeon).", "Together these used 11 vCPU-hours."]}}